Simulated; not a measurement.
{"formula": "Ag2MgMnCl6", "space_group": "R3", "property": "band gap", "method": {"name": "HSE06, without phonons or spin–orbit coupling", "program": "dft"}, "notes": ["Whether the gap is direct is judged in the zone of the magnetic cell, which is twice as large as the crystal's primitive cell and folds its bands.", "Excitations within a partly filled d shell can absorb light far below this gap.", "The remaining notes are on the crystal's structure and ground state.", "r²SCAN+U can choose the wrong magnetic order, or give one to a crystal that really has none."], "structure": {"cell": {"a": 6.648, "c": 17.331}, "sites": [["Ag", "3a", 0, 0, 0], ["Ag", "3a", 0, 0, 0.4983], ["Mg", "3a", 0, 0, 0.7158], ["Mn", "3a", 0, 0, 0.2164], ["Cl", "9b", 0.0479, 0.3369, 0.7943], ["Cl", "9b", 0.0503, 0.7074, 0.2951]], "relaxed_in": "r²SCAN+U (U = 1.7 eV on Mn)", "starting_structure": "a calculated one from the Alexandria database"}, "values": {"band_gap_eV": 4.39, "gap_type": "direct", "least_direct_gap_eV": 4.39, "sizes_of_the_largest_moments_within_atomic_spheres_μB": {"Mn": 4.51}}, "ground_state": {"method": "r²SCAN+U", "program": "dft", "energy_above_hull_meV_per_atom": 26, "band_gap_eV": 3.48, "magnetic_order": "antiferromagnetic"}, "notes_on_the_results": {"on_the_method": {"known_error": "We have no test on such salts of divalent manganese, and in our tests on ten ionic halides without moments, to which it gave 4 to 6 eV, HSE06 was 1.1 to 2.6 eV narrower than the measured band gap."}}, "run_times": {"this_property": ["HSE06 single point with band energies (20 atoms, 12 k-points, bands at 6 k-points, spin-polarised): 2.5 min on 16 vCPUs (Intel Xeon)."]}}